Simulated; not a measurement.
{"formula": "LiVP2Se6", "space_group": "C2", "property": "refractive index and optical absorption", "method": {"name": "r²SCAN+rVV10 by independent particles, moved to HSE06's gap, without excitons, local fields, phonons or spin–orbit coupling", "program": "dft", "known_error": "We have no test on magnets, and in our tests on 54 other crystals with direct gaps over 1.2 eV, it missed the refractive index measured below the gap by 3% on average."}, "notes": ["HSE06 can open a false gap in a magnetic chalcogenide, pnictide or intermetallic compound of V, Cr, Fe, Co or Ni that is really a metal, or make a real gap far too wide: in one of our tests three times the measured one.", "The onsets share the error of HSE06's gap. In our tests on 44 magnetic insulators of 3d metals, HSE06 missed the measured gap, mostly an edge of absorption, by 0.7 eV on average, and was usually too wide.", "Coordinates of k are in the reciprocal axes of the conventional cell.", "The remaining notes are on the crystal's structure and ground state.", "r²SCAN+rVV10 can choose the wrong magnetic order, or give one to a crystal that really has none."], "caution": "Some of these results are doubtful; see the notes after them.", "structure": {"cell": {"a": 6.283, "b": 10.897, "c": 6.953, "beta": 107.03}, "sites": [["Li", "2a", 0, 0, 0], ["V", "2a", 0, 0.3349, 0], ["P", "4c", 0.0537, 0.6666, 0.165], ["Se", "4c", 0.2363, 0.493, 0.2502], ["Se", "4c", 0.2368, 0.3318, 0.7524], ["Se", "4c", 0.2418, 0.1757, 0.2476]], "relaxed_in": "r²SCAN+rVV10", "starting_structure": "a calculated one, made by putting other elements into a structure from the Materials Project or the Crystallography Open Database and relaxing it with the learned potential PET-OMat"}, "values": {"refractive_index_at_long_wavelengths": 2.7, "electronic_permittivity": 7.32, "refractive_index_at_589_nm": 2.92, "refractive_index_at_589_nm_by_polarisation": {"at 34° from c": 2.67, "at 17° from a": 2.97, "along b": 3.1}, "birefringence_at_long_wavelengths": 0.386, "birefringence_at_589_nm": 0.434, "abbe_number": null, "onset_of_direct_absorption_at_1_per_μm_eV": 1.56, "onset_above_band_gap_eV": 0.07, "onset_of_direct_absorption_at_10_per_μm_eV": 2.53, "direct_absorption_at_589_nm_per_μm": 5.1, "efficiency_of_an_ideal_solar_cell_0.5_μm_thick_by_direct_absorption_percent": 28.5}, "ground_state": {"method": "r²SCAN+rVV10", "program": "dft", "energy_above_hull_meV_per_atom": 0, "magnetic_order": "ferromagnetic", "kind_of_order_is_decided_in_this_method": false}, "notes_on_the_results": {"notes": ["Every transition is moved up by 1.25 eV, which makes the least direct gap 1.56 eV, as in HSE06. The band gap in HSE06 is 1.50 eV, and without phonons nothing is absorbed between the two.", "The transition across r²SCAN+rVV10's least direct gap, at a point near k = (0.28, 1, −0.06), is weak: its Kane energy 2|p|²/m is 0.03 eV, as a mean over polarisations. The first transition at that point whose mean Kane energy is 1 eV or more lies 2.81 eV higher.", "The polarisations' onsets lie close together: their spread, from where one reaches 1 per μm to where all do, is 0.06 eV.", "Up to 9 eV, the mean ε₂, smoothed by 0.1 eV, has peaks of 1.3 at 1.9 eV, 2.7 at 2.6 eV and 11 at 5.1 eV.", "Light of 589 nm lies above the direct gap, so the index there is the real part of a complex one, which we haven't tested and which can change fast with the wavelength. The mean index rises by 0.3155 from 656 to 486 nm, for an Abbe number of 6.1, which doesn't count, since the crystal absorbs at or near those wavelengths.", "Sunlight (AM1.5G) offers 29.0 mA/cm² above the band gap of 1.50 eV, of which a film 500 nm thick on a mirror, with no reflection at its front, absorbs 25.8 by direct transitions. With only the radiative loss of a perfect absorber with that gap, a film's efficiency would be 28.5%. That is as uncertain as the absorption near the edge.", "The shift exceeds the gap that it corrects, so the strength of the absorption near the edge is uncertain. Where that absorption is strong, the index is uncertain too, even at long wavelengths. In a magnet one shift for all transitions is crude, and those within an ion's own shell, which colour many such crystals, are missing. Local fields would lower the index and the absorption most for light polarised perpendicular to its layers. In our tests on four layered semiconductors, that index less the one within the layers was 0.2 to 0.6 too high, so a large birefringence may be half the real one, and a small one many times too small or of the wrong sign.", "The remaining notes are on the crystal's structure and ground state.", "The magnetic order is undecided, since the lowest states are too close to rank with confidence.", "The gap depends on the order: in r²SCAN+rVV10 and on the same k-points, another state, with opposed spins and no net moment, has a gap that is 0.18 eV wider.", "Calculated moments can open a gap as narrow as this crystal's in one that is really a metal, as r²SCAN's do in TaSe₂, though a real gap may also be wider."]}, "run_times": {"this_property": ["HSE06 single point with band energies (10 atoms, 36 k-points, bands at 6 k-points, spin-polarised): 53 s on 16 vCPUs (AMD EPYC).", "r²SCAN+rVV10 single point with independent-particle optics (10 atoms, 192 k-points, 48-point k-mesh for the optics, 110 bands, k·p interpolation between the k-points, spin-polarised): 91 s on 16 vCPUs (Intel Xeon).", "r²SCAN+rVV10 single point with independent-particle optics (10 atoms, 192 k-points, 1 k-point for the optics, 18 empty bands, spin-polarised): 70 s on 16 vCPUs (AMD EPYC).", "Together these used 57 vCPU-minutes."]}}